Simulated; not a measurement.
{"film": "amorphous In–Zn oxide (In:Zn = 1:5)", "defect": "none", "method": "Plane-wave PAW DFT in VASP 6.6.1, with the potentials In_d, Ga_d_GW, Zn, O and H, at 450 eV, in a periodic amorphous cell of about 72 metal atoms, made self-consistent at the one k-point (¼, ¼, ¼). Each run begins with a rough one in PBEsol, which in a charged cell gives a BRMIX warning, as it starts from neutral atoms. Every run is a single point at a structure that r²SCAN relaxed in our DFT code, in a cell that a learned potential had quenched. r²SCAN and LAK are meta-GGAs, and HSE06 is a screened hybrid. A shift is a core electron's binding energy, as XPS sees it, less its element's mean in the perfect cell. An initial-state shift has no hole, and is that of the depth of r²SCAN's 1s level, for the metals too. A shift with the hole comes from the cost in total energy of taking an electron from one atom's O 1s, In 3d, Ga 2p or Zn 2p shell and out of the cell, while the valence electrons relax, without spin, and the atoms and the other core electrons are held. That cost less the 1s level's depth is set against its mean over eight O, or two atoms of that metal, drawn at random from the perfect cell, and the difference is added to the initial-state shift. So a cell's drawn atoms of one element have the same mean shift in every method, and the methods' agreement on the metals is partly by construction. The crystals were relaxed in r²SCAN in VASP, and then run likewise. In, Ga and Zn count as bonded to O within 2.65, 2.35 and 2.5 Å, and to H within 2.45, 2.2 and 2.25, and H to O within 1.3.", "film's_making": "The film is modelled by 6 cubic, periodic and stoichiometric cells of 150 atoms, with no surface and no hydrogen of their own. A learned potential cooled each from a melt, at 30 K/ps from 1,900 to 700 K, at no pressure. Most compositions were cooled more slowly, but those like this one then tend to crystallise. 2 more of this film's cells were dropped for beginning to crystallise. r²SCAN relaxed the cells to zero pressure, though a cube keeps a shear stress of about 1 GPa, and aged them: it put a vacancy (neutral, and +2) or a proton at each O, or a hydride beside each metal atom, relaxed, undid that and relaxed again, and kept any form that was over 0.04 eV lower with no O–O or metal–metal bond. A wider search can still find lower ones. A sputtered or ALD film isn't made so, and its structure may differ.", "known_errors": "An initial-state shift can have the wrong sign beside a defect: in our first 450 or so defects, r²SCAN's hole added 0.4 to 1.0 eV at a hydroxyl, and took 0.3 to 1.0 eV from a metal with trapped electrons, 0.2 ± 0.1 from a hydride's metal and 0.1 ± 0.2 from an O beside a vacancy. Beside a charged defect that was alone, with no free carriers, the shifts would be roughly 0.2 eV higher for each positive charge and lower for each negative one, which can be 100% of them, and that isn't added. The few drawn atoms leave the zero of the shifts with a hole unsure by about 0.04 eV, or 8% of a shift of 0.5 eV. In five defects' cells, a cutoff of 600 eV or four k-points moved r²SCAN's shifts by at most 0.01 eV, or 2% of their mean size. Between gases, such shifts were within about 5% of those of PySCF with all electrons, though each metal had only two or three gases. No larger cell was tried, and no second code has repeated a film.", "lab_check": "Against hydroxyls' measured O 1s shifts in eight crystalline hydroxides and oxyhydroxides, r²SCAN's were 14% (0.16 eV) off on average, mostly too small, which passes our bar of 25%. LAK's and HSE06's were 12% off. In amorphous InGaZnO₄, ZnGa₂O₄ and ZnAl₂O₄, seven separations of O 1s from a metal's line, less the same in that metal's own oxide, were 92% (0.23 eV) off in r²SCAN, which misses that bar, though the sources themselves scatter by 0.1 to 0.3 eV. The shifts of metal–metal bonds in GaSe and InSe had the right sign and were 33% too small, but are too few for a test. No shift at a vacancy or a hydride was checked.", "series": "XPS shifts: perfect cells of amorphous In–Zn oxide (In:Zn = 1:5)", "cell": {"name": "cell 5", "atoms": "In12 Zn60 O78", "side_Å": 12.18, "film's_density_g/cm³": 5.92}, "atoms": [{"line": "In 3d of atom 7", "neighbours": "O at 1.98, 2.05, 2.13 and 2.14 Å; nearest metal Zn at 3.18 Å", "initial-state_shift_in_r²SCAN_eV": 0.24, "shift_with_the_hole_eV": {"r²SCAN": 0.21, "LAK": 0.21, "HSE06": 0.26}}, {"line": "In 3d of atom 10", "neighbours": "O at 2.13, 2.14, 2.15, 2.16, 2.21 and 2.29 Å; nearest metal Zn at 3.04 Å", "initial-state_shift_in_r²SCAN_eV": -0.42, "shift_with_the_hole_eV": {"r²SCAN": -0.39, "LAK": -0.39, "HSE06": -0.44}}, {"line": "Zn 2p of atom 15", "neighbours": "O at 1.88, 1.93, 2.04 and 2.09 Å; nearest metal Zn at 2.81 Å", "initial-state_shift_in_r²SCAN_eV": 0.29, "shift_with_the_hole_eV": {"r²SCAN": 0.24, "LAK": 0.24, "HSE06": 0.25}}, {"line": "Zn 2p of atom 51", "neighbours": "O at 1.93, 1.98, 2.00 and 2.06 Å; nearest metal Zn at 2.76 Å", "initial-state_shift_in_r²SCAN_eV": -0.13, "shift_with_the_hole_eV": {"r²SCAN": -0.07, "LAK": -0.07, "HSE06": -0.09}}, {"line": "O 1s of atom 80", "neighbours_(and_how_many_O_each_metal_has)": "Zn at 1.96 Å (4 O), Zn at 1.99 Å (4 O), Zn at 2.00 Å (4 O), In at 2.12 Å (5 O)", "initial-state_shift_in_r²SCAN_eV": 0.01, "shift_with_the_hole_eV": {"r²SCAN": 0.01, "LAK": 0.0, "HSE06": 0.02}}, {"line": "O 1s of atom 85", "neighbours_(and_how_many_O_each_metal_has)": "Zn at 1.98 Å (4 O), Zn at 2.00 Å (4 O), In at 2.08 Å (5 O), In at 2.29 Å (6 O)", "initial-state_shift_in_r²SCAN_eV": -0.18, "shift_with_the_hole_eV": {"r²SCAN": -0.21, "LAK": -0.21, "HSE06": -0.19}}, {"line": "O 1s of atom 90", "neighbours_(and_how_many_O_each_metal_has)": "Zn at 1.96 Å (4 O), Zn at 1.96 Å (4 O), Zn at 2.00 Å (4 O), Zn at 2.08 Å (5 O)", "initial-state_shift_in_r²SCAN_eV": -0.12, "shift_with_the_hole_eV": {"r²SCAN": -0.12, "LAK": -0.13, "HSE06": -0.14}}, {"line": "O 1s of atom 98", "neighbours_(and_how_many_O_each_metal_has)": "Zn at 1.94 Å (4 O), Zn at 1.96 Å (4 O), Zn at 1.96 Å (4 O), Zn at 2.03 Å (5 O)", "initial-state_shift_in_r²SCAN_eV": 0.12, "shift_with_the_hole_eV": {"r²SCAN": 0.2, "LAK": 0.19, "HSE06": 0.2}}, {"line": "O 1s of atom 99", "neighbours_(and_how_many_O_each_metal_has)": "Zn at 1.99 Å (4 O), Zn at 2.02 Å (4 O), Zn at 2.05 Å (4 O), Zn at 2.20 Å (4 O)", "initial-state_shift_in_r²SCAN_eV": -0.04, "shift_with_the_hole_eV": {"r²SCAN": -0.15, "LAK": -0.12, "HSE06": -0.14}}, {"line": "O 1s of atom 105", "neighbours_(and_how_many_O_each_metal_has)": "Zn at 1.91 Å (4 O), In at 2.08 Å (6 O), In at 2.13 Å (6 O)", "initial-state_shift_in_r²SCAN_eV": -0.47, "shift_with_the_hole_eV": {"r²SCAN": -0.5, "LAK": -0.48, "HSE06": -0.49}}, {"line": "O 1s of atom 111", "neighbours_(and_how_many_O_each_metal_has)": "Zn at 1.89 Å (4 O), Zn at 1.97 Å (4 O), Zn at 1.98 Å (4 O), Zn at 2.05 Å (4 O)", "initial-state_shift_in_r²SCAN_eV": 0.07, "shift_with_the_hole_eV": {"r²SCAN": 0.14, "LAK": 0.13, "HSE06": 0.13}}, {"line": "O 1s of atom 124", "neighbours_(and_how_many_O_each_metal_has)": "Zn at 1.96 Å (4 O), Zn at 1.97 Å (4 O), Zn at 2.02 Å (5 O), In at 2.14 Å (6 O)", "initial-state_shift_in_r²SCAN_eV": -0.17, "shift_with_the_hole_eV": {"r²SCAN": -0.13, "LAK": -0.14, "HSE06": -0.14}}], "initial-state_shifts_of_all_its_atoms_in_r²SCAN_eV": {"In": {"atoms": 12, "standard_deviation": 0.29, "least": -0.53, "most": 0.5, "mean_by_neighbours,_where_three_or_more_have_them": {"the 3 with 5 O": 0.13, "the 7 with 6 O": -0.16}}, "Zn": {"atoms": 60, "standard_deviation": 0.2, "least": -0.5, "most": 0.49, "mean_by_neighbours,_where_three_or_more_have_them": {"the 52 with 4 O": 0.03, "the 8 with 5 O": -0.18}}, "O": {"atoms": 78, "standard_deviation": 0.26, "least": -0.56, "most": 0.9, "mean_by_neighbours,_where_three_or_more_have_them": {"the 3 with In2Zn": -0.28, "the 12 with In2Zn2": -0.02, "the 4 with In2Zn3": 0.33, "the 3 with InZn2": -0.27, "the 16 with InZn3": 0.05, "the 35 with Zn4": -0.01}}}, "mean_binding_energy_of_O_1s_less_a_metal_line's,_less_the_same_in_its_crystalline_oxide_eV": {"In 3d, against In₂O₃": {"r²SCAN": 0.03, "LAK": 0.0, "HSE06": -0.04}, "Zn 2p, against ZnO": {"r²SCAN": -0.42, "LAK": -0.43, "HSE06": -0.41}}, "mean_seconds_for_one_hole_on_16_vCPUs,_with_the_last_two_starting_from_r²SCAN's_orbitals": {"the start in PBEsol": 152, "r²SCAN": 240, "LAK": 308, "HSE06": 1686}, "run_times": ["r²SCAN ground state, with core levels and field gradients, in VASP (150 atoms): 380 s on 16 vCPUs (Intel Xeon).", "single points with a core hole in r²SCAN, then LAK, then HSE06, in VASP, 12 runs (150 atoms): 1,705 to 3,112 s each on 16 vCPUs (AMD EPYC, Intel Xeon).", "LAK ground state, with core levels and field gradients, in VASP (150 atoms): 424 s on 16 vCPUs (Intel Xeon).", "HSE06 ground state, with core levels and field gradients, in VASP (150 atoms): 1,440 s on 16 vCPUs (Intel Xeon)."]}